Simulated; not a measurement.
{"formula": "Y2B3C2", "space_group": "Cmmm", "property": "Raman spectrum", "method": {"name": "harmonic modes at Γ, from force constants by perturbation theory in r²SCAN", "program": "The DFT code, with our own scripts for the modes and their symmetries", "known_error": "In our tests on 8 metals, half of 23 measured Raman lines were met within 2.1%, but three were 13 to 15% off."}, "notes": ["Only a few kinds of bond are examined in naming a mode's motion, so it may also stretch others.", "The lines' areas aren't calculated.", "The k-points can move a metal's low modes far: in our tests a denser mesh raised one by half in one metal, and made a large imaginary one real in another."], "caution": "Some of these results are doubtful; see the notes after them.", "values": {"lines_allowed_by_symmetry": 9, "strongest_line_cm-1": null, "strongest_line_percent_of_area": null, "strongest_line_efficiency_1e-9_per_cm_per_sr": null, "total_efficiency_1e-9_per_cm_per_sr": null, "lines": [{"frequency_cm-1": 119, "symmetry": "B1g", "kinetic_energy_and_motion": "Y 91%"}, {"frequency_cm-1": 123, "symmetry": "B3g", "kinetic_energy_and_motion": "Y 90%"}, {"frequency_cm-1": 195, "symmetry": "Ag", "kinetic_energy_and_motion": "Y 100%"}, {"frequency_cm-1": 356, "symmetry": "B1g", "kinetic_energy_and_motion": "C 74%, B 17%; turns B₃C₂ groups"}, {"frequency_cm-1": 434, "symmetry": "B3g", "kinetic_energy_and_motion": "C 92%; bends B₃C₂ groups"}, {"frequency_cm-1": 466, "symmetry": "B3g", "kinetic_energy_and_motion": "B 96%; turns B₃C₂ groups"}, {"frequency_cm-1": 515, "symmetry": "B1g", "kinetic_energy_and_motion": "B 81%, C 19%; bends B₃C₂ groups"}, {"frequency_cm-1": 786, "symmetry": "Ag", "kinetic_energy_and_motion": "B 85%, C 15%; stretches B–C"}, {"frequency_cm-1": 1206, "symmetry": "Ag", "kinetic_energy_and_motion": "C 85%, B 15%; stretches B–C"}], "optical_modes_by_where_symmetry_allows_them": {"Raman": "3Ag + 3B1g + 3B3g", "infrared": "3B1u + 3B2u + 3B3u"}}, "structure": {"cell": {"a": 3.395, "b": 13.7, "c": 3.643}, "sites": [["Y", "4i", 0, 0.1361, 0], ["B", "2c", 0.5, 0, 0.5], ["B", "4j", 0, 0.2829, 0.5], ["C", "4j", 0, 0.3953, 0.5]], "relaxed_in": "r²SCAN", "starting_structure": "a measured one from the Crystallography Open Database"}, "ground_state": {"method": "r²SCAN", "program": "dft", "energy_above_hull_meV_per_atom": 3, "magnetic_order": "none"}, "notes_on_the_results": {"notes": ["In r²SCAN the crystal has no gap, so any laser would be in resonance.", "A separate calculation of its harmonic spectrum, by frozen waves, found no imaginary mode at its own wavevectors."]}, "run_times": {"this_property": ["r²SCAN DFPT Γ-point phonons with their ground state (7 atoms, 1,050 k-points): 5.9 min on 16 vCPUs (Intel Xeon)."]}}